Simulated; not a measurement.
{"formula": "Ca2Mg(BO3)2", "space_group": "C2/m", "property": "orbital make-up of the electronic states", "method": {"name": "r²SCAN, with Löwdin's projections of the states", "program": "our DFT code", "known_error": "In our tests on 61 crystals, our DFT code and VASP agreed within 0.05 eV on a centre and 1 point on a share nine times in ten, but another choice of orbitals often changes a share by 10 to 60% of itself, and typically moves a centre by 0.1 eV, or by 0.3 for an early metal's d and 0.7 for a metal's p."}, "notes": ["Our DFT code projects the states on free atoms' orbitals, made orthogonal by Löwdin's method, and our own script averages over energy, so counts and shares are approximate.", "A shell's centre is the mean energy of the middle 80% of its filled states, over all its element's atoms, and its marks are the means around their 10% and 90% points. Its count includes its share of the bonds, so a formally empty shell has one too.", "What a shell has below the lowest energy that is counted, as in the 2s bands of N, O and F, is left out, so its count can be short.", "Energies are from the valence-band top, and states are counted down to −12 eV. A shell may have gaps between its marks, so its centre is a mean and needn't be a level. Weight in a distant band can pull a mark far out, and the centre too.", "The shares of the highest filled and the lowest empty state are means over any states that are degenerate with them. Those within 0.3 eV can differ, since a flatter band nearby can outweigh that state.", "The rest of the states lies in shells that aren't named, such as most elements' outer s, or in no orbital, as between the atoms. Most metals' empty p shells aren't projected on, so their neighbours' counts and shares take in part of that weight.", "The empty d shell of Ca is projected on for the shares, and not for the counts.", "The d shell of Ca is wide enough to take in part of the neighbours' states, so its weight in the filled states can be too high.", "The remaining notes are on the crystal's structure and ground state.", "The gap in r²SCAN is typically 20 to 30% too narrow, by our tests."], "values": {"filled_shells": {"B 2p": {"electrons_per_atom": 1.1, "centre_eV": -4.55, "lower_mark_eV": -5.5, "upper_mark_eV": -3.0}, "O 2p": {"electrons_per_atom": 5.2, "centre_eV": -2.77, "lower_mark_eV": -5.7, "upper_mark_eV": -0.8}}, "shares_within_0.3_eV_of_the_valence_band_top_percent": {"O 2p": 97, "Ca 3d": 2, "the rest": 1}, "shares_within_0.3_eV_of_the_conduction_band_bottom_percent": {"Ca 3d": 66, "B 2p": 11, "O 2p": 9, "the rest": 14}, "shares_of_the_highest_filled_state_percent": {"O 2p": 99, "Ca 3d": 1, "the rest": 1}, "shares_of_the_lowest_empty_state_percent": {"Ca 3d": 62, "B 2p": 9, "O 2p": 8, "the rest": 21}}, "structure": {"cell": {"a": 8.684, "b": 5.056, "c": 5.887, "beta": 118.44}, "sites": [["Ca", "4i", 0.2046, 0, 0.6808], ["Mg", "2a", 0, 0, 0], ["B", "4i", 0.4467, 0, 0.24], ["O", "4i", 0.2696, 0, 0.1384], ["O", "8j", 0.0401, 0.2663, 0.2872]], "relaxed_in": "r²SCAN", "starting_structure": "a calculated one, made by putting other elements into a structure from the Materials Project or the Crystallography Open Database and relaxing it with the learned potential PET-OMat"}, "ground_state": {"method": "r²SCAN", "program": "our DFT code", "energy_above_hull_meV_per_atom": 7, "magnetic_order": "none"}, "run_times": {"this_property": ["Our DFT code, r²SCAN single point with density of states, 2 runs (11 atoms, 180 k-points, 1,859-point k-mesh for the density of states): 14 to 15 s each on 16 vCPUs (AMD EPYC).", "Of these, the runs added for the analysis of the shells (methods run: r²SCAN) used 4.0 vCPU-minutes.", "Of these, the runs added for the analysis of the band edges (methods run: r²SCAN) used 3.7 vCPU-minutes.", "A calculation may also rest on runs that weren't added for it."]}}